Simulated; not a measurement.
{"formula": "AgSbS", "space_group": "Pnma", "property": "relaxed structure and formation energy", "method": {"name": "r²SCAN+rVV10", "program": "dft", "known_error": "On compounds with a large volume per atom in our tests, it missed measured formation enthalpies by 0.06 eV per atom and volumes by 1.7% on average. Its competing phases and elements may have used any of our builds. Put on one zero, their energies agreed within 0.13 meV per atom in nine of ten, but about one magnetic run in fifty ended in another state."}, "notes": ["A learned potential took the relaxation's first steps, and DFT finished it. No distortion of lower symmetry was looked for, except any that an order of spins or orbitals brings, so the crystal may be unstable against one.", "The values with spin–orbit coupling rest on a further run, with no atom moved. All the others leave it out.", "The hull is built from a list of measured and predicted phases of these elements, in the same method. Most of those were relaxed by a learned potential and then loosely by DFT, which in a few left the potential's cell as it was.", "In our tests the cohesive energies of 22 transition metals missed by 0.4 eV per atom on average, and a compound carries its elements' errors in proportion.", "The formation energy is relative to fcc Ag, rhombohedral Sb and orthorhombic S₈.", "Our list of phases has no other structure of this formula, so none was compared.", "r²SCAN+rVV10 puts Cu's and Ag's filled d levels too high, so such a compound's gap is typically 0.6 to 1.1 eV too narrow, and can close."], "caution": "Some of these results are doubtful; see the notes after them.", "values": {"formation_energy_eV_per_atom": -0.105, "energy_above_hull_meV_per_atom": 72, "cohesive_energy_eV_per_atom": 3.12, "band_gap_eV": 0.26, "gap_is_direct": false, "least_direct_gap_eV": 0.29, "density_g_per_cm3": 5.45, "volume_Å3_per_atom": 26.59, "magnetic_order": "none", "formation_energy_with_spin_orbit_eV_per_atom": -0.102, "band_gap_with_spin_orbit_eV": 0.23, "least_direct_gap_with_spin_orbit_eV": 0.26, "dimensions_of_bonding": 3, "is_polar": false, "nearest_neighbours_Å": {"Sb–S": 2.43, "Ag–S": 2.53}, "neighbours": {"Ag": "3 S (2 at 2.53 and 1 at 2.54 Å) and 1 Sb at 2.78 Å [AgS₃Sb tetrahedron, angles 95 to 114°]", "Sb": "1 S at 2.43 Å, 1 Ag at 2.78 Å and 2 Sb at 2.87 Å", "S": "1 Sb at 2.43 Å and 3 Ag (2 at 2.53 and 1 at 2.54 Å) [SSbAg₃ tetrahedron, angles 105 to 117°]"}, "lowest_mixture_of_other_formulas": [{"formula": "Sb2S3", "space_group": "Pnma", "share_of_atoms": 0.556, "formation_energy_eV_per_atom": -0.319, "structure_is_from": "the Materials Project"}, {"formula": "Ag", "share_of_atoms": 0.333}, {"formula": "Sb", "share_of_atoms": 0.111}], "energy_above_that_mixture_meV_per_atom": 72}, "structure": {"cell": {"a": 12.358, "b": 4.201, "c": 6.147}, "sites": [["Ag", "4c", 0.1783, 0.25, 0.0322], ["Sb", "4c", 0.0155, 0.25, 0.3434], ["S", "4c", 0.3328, 0.25, 0.3035]], "relaxed_in": "r²SCAN+rVV10", "before_relaxation": {"source": "a calculated one from the Alexandria database", "space_group": "Pnma", "cell": {"a": 12.552, "b": 4.279, "c": 6.222}, "sites": [["Ag", "4c", 0.1774, 0.25, 0.0317], ["Sb", "4c", 0.0136, 0.25, 0.3427], ["S", "4c", 0.332, 0.25, 0.3044]]}}, "notes_on_the_results": {"notes": ["With a gap as narrow as this crystal's, r²SCAN+rVV10 can put the wrong valley lowest, as it does in Ge.", "Through its 3 S, Ag shares corners with 6 Ag (Ag–S–Ag 109 to 112°). That count leaves out Sb.", "The relaxed crystal is itself among the listed phases, one built by analogy.", "No moments survive from a start with parallel spins.", "The band gap is indirect, from Γ to the zone-boundary point k = (0.5, 0, 0.5). The least direct gap lies at Γ. Here k is in the reciprocal axes of the conventional cell.", "Spin–orbit coupling changes the gap by at most a third, and on average narrows the direct gaps by under a third of the least one, so the bands are taken not to be inverted by it."]}, "run_times": {"relaxation_and_ground_state": ["The learned potential PET-MAD, first guess at the structure, which DFT may not use (12 atoms): 12 s on 4 vCPUs (AMD EPYC).", "r²SCAN+rVV10 single point, 5 runs (12 atoms): from 6 s (32 k-points, light settings) to 48 s (32 k-points, spin-polarised, light settings) on 4 vCPUs, summing to 96 s.", "r²SCAN+rVV10 single point (12 atoms, 150 k-points): 8 s on 16 vCPUs (AMD EPYC).", "r²SCAN+rVV10 relaxation (12 atoms, 60 k-points, 8 steps): 20 s on 4 vCPUs (Intel Xeon 6975P-C).", "r²SCAN+rVV10 single point with band energies, 2 runs (12 atoms, 72 k-points): 4 s (bands at 7 k-points) and 15 s (bands at 101 k-points) on 16 vCPUs (AMD EPYC).", "r²SCAN+rVV10 single point with band energies, 2 runs (12 atoms, 72 k-points): 10 s (bands at 22 k-points) and 12 s (bands at 17 k-points) on 4 vCPUs.", "r²SCAN+rVV10+SOC single point with band energies (12 atoms, 32 k-points, bands at 11 k-points): 66 s on 4 vCPUs (Intel Xeon Platinum 8259CL).", "r²SCAN+rVV10+SOC single point with band energies (12 atoms, 32 k-points, with a search for the band edges over many further k-points): 3 s on one H100 GPU.", "Together these used 22 vCPU-minutes and 3 s of an H100."]}}